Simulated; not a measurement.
{"formula": "CuAuBi", "space_group": "P-3m1", "property": "relaxed structure and formation energy", "method": {"name": "r²SCAN+rVV10", "program": "dft", "known_error": "On layered crystals in our tests, it missed measured formation enthalpies by 0.08 eV per atom and volumes by 1.9% on average. Its competing phases and elements may have used any of our builds. Put on one zero, their energies agreed within 0.13 meV per atom in nine of ten, but about one magnetic run in fifty ended in another state."}, "notes": ["A learned potential took the relaxation's first steps, and DFT finished it. No distortion of lower symmetry was looked for, except any that an order of spins or orbitals brings, so the crystal may be unstable against one.", "The values with spin–orbit coupling rest on a further run, with no atom moved. All the others leave it out.", "The hull is built from a list of measured and predicted phases of these elements, in the same method. Most of those were relaxed by a learned potential and then loosely by DFT, which in a few left the potential's cell as it was.", "In our tests the cohesive energies of 22 transition metals missed by 0.4 eV per atom on average, and a compound carries its elements' errors in proportion.", "Without spin–orbit coupling, which lowers free atoms of Tl, Pb, Bi and Po, the cohesive energy is too high.", "The states at the Fermi level are averaged over about 0.1 eV.", "The formation energy is relative to fcc Cu, fcc Au and rhombohedral Bi.", "Our list of phases has no other structure of this formula, so none was compared."], "values": {"formation_energy_eV_per_atom": 0.047, "energy_above_hull_meV_per_atom": 84, "cohesive_energy_eV_per_atom": 3.45, "band_gap_eV": 0.0, "states_at_fermi_level_per_eV_per_atom": 0.31, "unenhanced_sommerfeld_coefficient_mJ_per_K2_per_mol_of_atoms": 0.74, "density_g_per_cm3": 12.61, "volume_Å3_per_atom": 20.61, "magnetic_order": "none", "formation_energy_with_spin_orbit_eV_per_atom": 0.053, "band_gap_with_spin_orbit_eV": 0.0, "states_at_fermi_level_with_spin_orbit_per_eV_per_atom": 0.34, "dimensions_of_bonding": 2, "is_polar": false, "nearest_neighbours_Å": {"Cu–Cu": 2.38, "Cu–Au": 2.68, "Au–Bi": 2.84}, "neighbours": {"Cu": "3 Cu at 2.38 Å, 6 Au (3 at 2.68 and 3 at 2.82 Å) and 1 Bi at 3.13 Å", "Au": "6 Cu (3 at 2.68 and 3 at 2.82 Å), 1 Au at 2.82 Å and 3 Bi at 2.84 Å", "Bi": "3 Au at 2.84 Å and 1 Cu at 3.13 Å"}, "shortest_distances_of_other_pairs_Å": {"Bi–Bi": 3.48}, "lowest_mixture_of_other_formulas": [{"formula": "CuAu", "space_group": "P4/mmm", "share_of_atoms": 0.667, "formation_energy_eV_per_atom": -0.055, "structure_is_from": "the Materials Project"}, {"formula": "Bi", "share_of_atoms": 0.333}], "energy_above_that_mixture_meV_per_atom": 84}, "structure": {"cell": {"a": 4.09, "c": 8.537}, "sites": [["Cu", "2d", "1/3", "2/3", 0.0161], ["Au", "2c", 0, 0, 0.1651], ["Bi", "2d", "1/3", "2/3", 0.6495]], "relaxed_in": "r²SCAN+rVV10", "before_relaxation": {"source": "a calculated one from the Alexandria database", "space_group": "P-3m1", "cell": {"a": 4.153, "c": 8.704}, "sites": [["Cu", "2d", "1/3", "2/3", 0.0169], ["Au", "2c", 0, 0, 0.1654], ["Bi", "2d", "1/3", "2/3", 0.6498]]}}, "notes_on_the_results": {"notes": ["The strongest bonds, judged by their lengths, form layers, and the shortest contact between those is Bi–Bi at 3.48 Å.", "No lower state came from starting with parallel spins."]}, "run_times": {"relaxation_and_ground_state": ["The learned potential PET-MAD, first guess at the structure, which DFT may not use (6 atoms): 13 s on 4 vCPUs (Intel Xeon).", "r²SCAN+rVV10 single point, 4 runs (6 atoms): from 5 s (375 k-points, light settings) to 9 s (375 k-points, spin-polarised, light settings) on 4 vCPUs (AMD EPYC), summing to 28 s.", "r²SCAN+rVV10 relaxation, 2 runs (6 atoms): 11 s (375 k-points, 7 steps) and 11 s (882 k-points, 6 steps) on 16 vCPUs.", "r²SCAN+rVV10 single point with band energies (6 atoms, 450 k-points, bands at 202 k-points): 8 s on 16 vCPUs (AMD EPYC).", "r²SCAN+rVV10 single point with density of states (6 atoms, 196 k-points, 1,568-point k-mesh for the density of states): 8 s on 4 vCPUs (AMD EPYC).", "r²SCAN+rVV10+SOC single point with density of states (6 atoms, 196 k-points, 1,568-point k-mesh for the density of states): 19 s on 16 vCPUs (AMD EPYC).", "Together these used 16 vCPU-minutes."]}}